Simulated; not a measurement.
{"series": "Core levels after adsorption of Al(NMe2)3 on Si(100)", "what_changes": "how the surface is ended", "about": "These values are gathered from the members' own records, and the series may have further members that aren't given here. A pair of members is compared in the methods that have both. The methods disagree on it if two put it in opposite orders, each by more than any stated margin, and it's otherwise too close to tell if one is within that margin. Signs are counted likewise. A percentage is null where the mean size is within the margin. Agreement between methods doesn't show that they're right.", "quantities": [{"quantity": "Al 2p3/2 binding energy from the clean face's vacuum level, in eV", "methods_and_checks": ["Plane-wave PAW DFT in VASP 6.6.1, as the difference of total energies with and without a core hole, corrected on a surface for the hole's periodic images. Each functional takes the same structure, which r²SCAN+rVV10 in our DFT code relaxed, mostly from a learned potential's proposal. Each element's binding energies are tied to one measured line, so the functionals' agreement on their size shows little, and it's their changes between members that test them. The runs have a frozen core, and on our test molecules r²SCAN's 2p shifts of Al, Si, P and S were on average 6 to 7% larger than all-electron PySCF's, by up to 0.6 eV, and some metals' were off by as large a share or more. A small shift whose initial- and final-state parts nearly cancel can be off by a larger one. A member with unlike atoms of an element gives the sort that its note names. Unless the quantity names an element, that atom can be of another element from one member to the next, as the one that binds comes first. Outside metals each face has its own zero, its vacuum level, so a change of binding energy between faces includes that of their potentials, and spectra wouldn't show it as it stands. Members can differ in their site and coverage, and their own records have the known errors."], "members": [{"member": "bare Si(100), with buckled dimers (p(2×2))", "note": "2p3/2 of Al in Al(NMe2)3, bonded to 3 N, and to Si of the surface; its sort is unchecked against measurements", "r²SCAN": 79.07, "HSE06": 79.04, "PBEsol": 78.85}, {"member": "Si(100)-(2×1), with one OH and one H on each dimer, and every OH on the same side of the row", "note": "2p3/2 of Al in Al(NMe2)3, bonded to 3 N, and to O of the surface; its sort is unchecked against measurements", "r²SCAN": 77.48, "HSE06": 77.41, "PBEsol": 77.34}], "agreement": {"margin": 0.1, "all methods": {"on_each_member's_sign": {"agree": 2, "disagree": 0}, "on_each_pair's_order": {"agree": 1, "disagree": 0}}, "HSE06 against r²SCAN": {"on_each_member's_sign": {"agree": 2, "disagree": 0}, "on_each_pair's_order": {"agree": 1, "disagree": 0}, "mean_difference": -0.05, "mean_absolute_difference_as_percent_of_the_mean_size": 0.1, "mean_absolute_difference_in_changes_between_members_as_percent_of_their_mean_size": 2.5}, "PBEsol against r²SCAN": {"on_each_member's_sign": {"agree": 2, "disagree": 0}, "on_each_pair's_order": {"agree": 1, "disagree": 0}, "mean_difference": -0.18, "mean_absolute_difference_as_percent_of_the_mean_size": 0.2, "mean_absolute_difference_in_changes_between_members_as_percent_of_their_mean_size": 5.0}}}, {"quantity": "shift from free Al(NMe2)3's Al bonded to 3 N, in eV", "methods_and_checks": ["Plane-wave PAW DFT in VASP 6.6.1, as the difference of total energies with and without a core hole, corrected on a surface for the hole's periodic images. Each functional takes the same structure, which r²SCAN+rVV10 in our DFT code relaxed, mostly from a learned potential's proposal. Each element's binding energies are tied to one measured line, so the functionals' agreement on their size shows little, and it's their changes between members that test them. The runs have a frozen core, and on our test molecules r²SCAN's 2p shifts of Al, Si, P and S were on average 6 to 7% larger than all-electron PySCF's, by up to 0.6 eV, and some metals' were off by as large a share or more. A small shift whose initial- and final-state parts nearly cancel can be off by a larger one. A member with unlike atoms of an element gives the sort that its note names. Unless the quantity names an element, that atom can be of another element from one member to the next, as the one that binds comes first. Outside metals each face has its own zero, its vacuum level, so a change of binding energy between faces includes that of their potentials, and spectra wouldn't show it as it stands. Members can differ in their site and coverage, and their own records have the known errors."], "members": [{"member": "bare Si(100), with buckled dimers (p(2×2))", "note": "2p3/2 of Al in Al(NMe2)3, bonded to 3 N, and to Si of the surface; counted from free Al(NMe2)3's Al bonded to 3 N; its sort is unchecked against measurements", "r²SCAN": 0.4, "HSE06": 0.36, "PBEsol": 0.3}, {"member": "Si(100)-(2×1), with one OH and one H on each dimer, and every OH on the same side of the row", "note": "2p3/2 of Al in Al(NMe2)3, bonded to 3 N, and to O of the surface; counted from free Al(NMe2)3's Al bonded to 3 N; its sort is unchecked against measurements", "r²SCAN": -1.19, "HSE06": -1.27, "PBEsol": -1.22}], "agreement": {"margin": 0.1, "all methods": {"on_each_member's_sign": {"agree": 2, "disagree": 0}, "on_each_pair's_order": {"agree": 1, "disagree": 0}}, "HSE06 against r²SCAN": {"on_each_member's_sign": {"agree": 2, "disagree": 0}, "on_each_pair's_order": {"agree": 1, "disagree": 0}, "mean_difference": -0.06, "mean_absolute_difference_as_percent_of_the_mean_size": 7.5, "mean_absolute_difference_in_changes_between_members_as_percent_of_their_mean_size": 2.5}, "PBEsol against r²SCAN": {"on_each_member's_sign": {"agree": 2, "disagree": 0}, "on_each_pair's_order": {"agree": 1, "disagree": 0}, "mean_difference": -0.065, "mean_absolute_difference_as_percent_of_the_mean_size": 8.2, "mean_absolute_difference_in_changes_between_members_as_percent_of_their_mean_size": 4.4}}}, {"quantity": "N 1s binding energy from the clean face's vacuum level, in eV", "methods_and_checks": ["Plane-wave PAW DFT in VASP 6.6.1, as the difference of total energies with and without a core hole, corrected on a surface for the hole's periodic images. Each functional takes the same structure, which r²SCAN+rVV10 in our DFT code relaxed, mostly from a learned potential's proposal. Each element's binding energies are tied to one measured line, so the functionals' agreement on their size shows little, and it's their changes between members that test them. The runs have a frozen core, and on our test molecules r²SCAN's 2p shifts of Al, Si, P and S were on average 6 to 7% larger than all-electron PySCF's, by up to 0.6 eV, and some metals' were off by as large a share or more. A small shift whose initial- and final-state parts nearly cancel can be off by a larger one. A member with unlike atoms of an element gives the sort that its note names. Unless the quantity names an element, that atom can be of another element from one member to the next, as the one that binds comes first. Outside metals each face has its own zero, its vacuum level, so a change of binding energy between faces includes that of their potentials, and spectra wouldn't show it as it stands. Members can differ in their site and coverage, and their own records have the known errors."], "members": [{"member": "bare Si(100), with buckled dimers (p(2×2))", "note": "1s of N in Al(NMe2)3, bonded to 2 C and Al, and to Si of the surface; its sort is unchecked against measurements", "r²SCAN": 404.67, "HSE06": 404.68, "PBEsol": 404.7}, {"member": "Si(100)-(2×1), with one OH and one H on each dimer, and every OH on the same side of the row", "note": "1s of N in Al(NMe2)3, bonded to 2 C and Al; the mean of 2 at 401.69 and 1 at 402.37 in r²SCAN; its sort is unchecked against measurements", "r²SCAN": 401.91, "HSE06": 401.92, "PBEsol": 402.08}], "agreement": {"margin": 0.1, "all methods": {"on_each_member's_sign": {"agree": 2, "disagree": 0}, "on_each_pair's_order": {"agree": 1, "disagree": 0}}, "HSE06 against r²SCAN": {"on_each_member's_sign": {"agree": 2, "disagree": 0}, "on_each_pair's_order": {"agree": 1, "disagree": 0}, "mean_difference": 0.01, "mean_absolute_difference_as_percent_of_the_mean_size": 0.0, "mean_absolute_difference_in_changes_between_members_as_percent_of_their_mean_size": 0.0}, "PBEsol against r²SCAN": {"on_each_member's_sign": {"agree": 2, "disagree": 0}, "on_each_pair's_order": {"agree": 1, "disagree": 0}, "mean_difference": 0.1, "mean_absolute_difference_as_percent_of_the_mean_size": 0.0, "mean_absolute_difference_in_changes_between_members_as_percent_of_their_mean_size": 5.1}}}, {"quantity": "shift from free Al(NMe2)3's N bonded to 2 C and Al, in eV", "methods_and_checks": ["Plane-wave PAW DFT in VASP 6.6.1, as the difference of total energies with and without a core hole, corrected on a surface for the hole's periodic images. Each functional takes the same structure, which r²SCAN+rVV10 in our DFT code relaxed, mostly from a learned potential's proposal. Each element's binding energies are tied to one measured line, so the functionals' agreement on their size shows little, and it's their changes between members that test them. The runs have a frozen core, and on our test molecules r²SCAN's 2p shifts of Al, Si, P and S were on average 6 to 7% larger than all-electron PySCF's, by up to 0.6 eV, and some metals' were off by as large a share or more. A small shift whose initial- and final-state parts nearly cancel can be off by a larger one. A member with unlike atoms of an element gives the sort that its note names. Unless the quantity names an element, that atom can be of another element from one member to the next, as the one that binds comes first. Outside metals each face has its own zero, its vacuum level, so a change of binding energy between faces includes that of their potentials, and spectra wouldn't show it as it stands. Members can differ in their site and coverage, and their own records have the known errors."], "members": [{"member": "bare Si(100), with buckled dimers (p(2×2))", "note": "1s of N in Al(NMe2)3, bonded to 2 C and Al, and to Si of the surface; counted from free Al(NMe2)3's N bonded to 2 C and Al; its sort is unchecked against measurements", "r²SCAN": 1.24, "HSE06": 1.23, "PBEsol": 1.1}, {"member": "Si(100)-(2×1), with one OH and one H on each dimer, and every OH on the same side of the row", "note": "1s of N in Al(NMe2)3, bonded to 2 C and Al; the mean of 2 at -1.75 and 1 at -1.06 in r²SCAN; counted from free Al(NMe2)3's N bonded to 2 C and Al; its sort is unchecked against measurements", "r²SCAN": -1.52, "HSE06": -1.53, "PBEsol": -1.51}], "agreement": {"margin": 0.1, "all methods": {"on_each_member's_sign": {"agree": 2, "disagree": 0}, "on_each_pair's_order": {"agree": 1, "disagree": 0}}, "HSE06 against r²SCAN": {"on_each_member's_sign": {"agree": 2, "disagree": 0}, "on_each_pair's_order": {"agree": 1, "disagree": 0}, "mean_difference": -0.01, "mean_absolute_difference_as_percent_of_the_mean_size": 0.7, "mean_absolute_difference_in_changes_between_members_as_percent_of_their_mean_size": 0.0}, "PBEsol against r²SCAN": {"on_each_member's_sign": {"agree": 2, "disagree": 0}, "on_each_pair's_order": {"agree": 1, "disagree": 0}, "mean_difference": -0.065, "mean_absolute_difference_as_percent_of_the_mean_size": 5.4, "mean_absolute_difference_in_changes_between_members_as_percent_of_their_mean_size": 5.4}}}, {"quantity": "C 1s binding energy from the clean face's vacuum level, in eV", "methods_and_checks": ["Plane-wave PAW DFT in VASP 6.6.1, as the difference of total energies with and without a core hole, corrected on a surface for the hole's periodic images. Each functional takes the same structure, which r²SCAN+rVV10 in our DFT code relaxed, mostly from a learned potential's proposal. Each element's binding energies are tied to one measured line, so the functionals' agreement on their size shows little, and it's their changes between members that test them. The runs have a frozen core, and on our test molecules r²SCAN's 2p shifts of Al, Si, P and S were on average 6 to 7% larger than all-electron PySCF's, by up to 0.6 eV, and some metals' were off by as large a share or more. A small shift whose initial- and final-state parts nearly cancel can be off by a larger one. A member with unlike atoms of an element gives the sort that its note names. Unless the quantity names an element, that atom can be of another element from one member to the next, as the one that binds comes first. Outside metals each face has its own zero, its vacuum level, so a change of binding energy between faces includes that of their potentials, and spectra wouldn't show it as it stands. Members can differ in their site and coverage, and their own records have the known errors."], "members": [{"member": "bare Si(100), with buckled dimers (p(2×2))", "note": "1s of C in Al(NMe2)3, bonded to 3 H and N; its sort is unchecked against measurements", "r²SCAN": 290.86, "HSE06": 290.86, "PBEsol": 290.75}, {"member": "Si(100)-(2×1), with one OH and one H on each dimer, and every OH on the same side of the row", "note": "1s of C in Al(NMe2)3, bonded to 3 H and N; its sort is unchecked against measurements", "r²SCAN": 289.76, "HSE06": 289.75, "PBEsol": 289.76}], "agreement": {"margin": 0.1, "all methods": {"on_each_member's_sign": {"agree": 2, "disagree": 0}, "on_each_pair's_order": {"agree": 1, "disagree": 0}}, "HSE06 against r²SCAN": {"on_each_member's_sign": {"agree": 2, "disagree": 0}, "on_each_pair's_order": {"agree": 1, "disagree": 0}, "mean_difference": -0.005, "mean_absolute_difference_as_percent_of_the_mean_size": 0.0, "mean_absolute_difference_in_changes_between_members_as_percent_of_their_mean_size": 0.9}, "PBEsol against r²SCAN": {"on_each_member's_sign": {"agree": 2, "disagree": 0}, "on_each_pair's_order": {"agree": 1, "disagree": 0}, "mean_difference": -0.055, "mean_absolute_difference_as_percent_of_the_mean_size": 0.0, "mean_absolute_difference_in_changes_between_members_as_percent_of_their_mean_size": 10.0}}}, {"quantity": "shift from free Al(NMe2)3's C bonded to 3 H and N, in eV", "methods_and_checks": ["Plane-wave PAW DFT in VASP 6.6.1, as the difference of total energies with and without a core hole, corrected on a surface for the hole's periodic images. Each functional takes the same structure, which r²SCAN+rVV10 in our DFT code relaxed, mostly from a learned potential's proposal. Each element's binding energies are tied to one measured line, so the functionals' agreement on their size shows little, and it's their changes between members that test them. The runs have a frozen core, and on our test molecules r²SCAN's 2p shifts of Al, Si, P and S were on average 6 to 7% larger than all-electron PySCF's, by up to 0.6 eV, and some metals' were off by as large a share or more. A small shift whose initial- and final-state parts nearly cancel can be off by a larger one. A member with unlike atoms of an element gives the sort that its note names. Unless the quantity names an element, that atom can be of another element from one member to the next, as the one that binds comes first. Outside metals each face has its own zero, its vacuum level, so a change of binding energy between faces includes that of their potentials, and spectra wouldn't show it as it stands. Members can differ in their site and coverage, and their own records have the known errors."], "members": [{"member": "bare Si(100), with buckled dimers (p(2×2))", "note": "1s of C in Al(NMe2)3, bonded to 3 H and N; counted from free Al(NMe2)3's C bonded to 3 H and N; its sort is unchecked against measurements", "r²SCAN": -0.19, "HSE06": -0.2, "PBEsol": -0.29}, {"member": "Si(100)-(2×1), with one OH and one H on each dimer, and every OH on the same side of the row", "note": "1s of C in Al(NMe2)3, bonded to 3 H and N; counted from free Al(NMe2)3's C bonded to 3 H and N; its sort is unchecked against measurements", "r²SCAN": -1.29, "HSE06": -1.31, "PBEsol": -1.28}], "agreement": {"margin": 0.1, "all methods": {"on_each_member's_sign": {"agree": 2, "disagree": 0}, "on_each_pair's_order": {"agree": 1, "disagree": 0}}, "HSE06 against r²SCAN": {"on_each_member's_sign": {"agree": 2, "disagree": 0}, "on_each_pair's_order": {"agree": 1, "disagree": 0}, "mean_difference": -0.015, "mean_absolute_difference_as_percent_of_the_mean_size": 2.0, "mean_absolute_difference_in_changes_between_members_as_percent_of_their_mean_size": 0.9}, "PBEsol against r²SCAN": {"on_each_member's_sign": {"agree": 2, "disagree": 0}, "on_each_pair's_order": {"agree": 1, "disagree": 0}, "mean_difference": -0.045, "mean_absolute_difference_as_percent_of_the_mean_size": 7.4, "mean_absolute_difference_in_changes_between_members_as_percent_of_their_mean_size": 10.0}}}]}